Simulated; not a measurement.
{"subject": "A step of wet etching: the Si–N bond of Si(CH₂SiH₃)(OH)₂–NHSiH₃, attacked in water by H₃O⁺ (hydrolysis), with 3 further water molecules", "context": "The cluster is a free molecule that stands for one site of SiCN, with no lattice to hold it. The etchant is met in acid baths. Clusters and etchants are crossed systematically, so this needn't be a workable etch, and one step's rate isn't a film's etch rate.", "cluster_smiles": "O[Si:1](O)(C[SiH3])[NH:2][SiH3]", "etchant_smiles": "[OH3+:3]", "numbered_atoms": "1 is the centre, 2 leaves it, and 3 or an atom like it attacks. Protons on N, O, S and halogens are free to move, so the names are of the starting forms.", "total_charge": 1, "method": {"search": "A learned potential (OrbMol-v2), with a correction for the solvent that we fitted to DFT, searched at random for the complexes, intermediates and saddles, with protons passing directly or by way of the other molecules. It kept only paths on which the named etchant breaks the named bond, though a water may bind the centre too, and which leave the cluster's other bonds whole. So an attack by another of the molecules, on another bond or on a capping group may be faster. Most of that search ran on a quicker network that we taught to copy the potential, which then refined the lowest. All structures are closed shells, so no path by way of radicals, or of the solid's own electrons and holes, was searched.", "structures_and_vibrations": "B3LYP-D4 in PySCF, in a C-PCM continuum of water with SMD's radii (but at least 2 Å for metals), then converged the lowest candidates, followed each saddle downhill to both its ends by relaxations in short steps, and gave the vibrations, by differences of its forces. Its basis is def2-SVP on H to F, and def2-TZVP on heavier atoms without the main groups' f functions, with diffuse functions on N, chalcogens and halogens. Every structure, vibration and energy here is from DFT or beyond. ", "energies": "Final energies are single points by PySCF, in the def2-TZVPD basis with density fitting, in SMD's continuum of water at 25 °C, with SMD18's radii for Br and I and at least 2 Å for each metal. Elements past Kr have def2's scalar-relativistic core potentials, and there is no other relativity, no spin–orbit coupling and no counterpoise correction. The second continuum is C-PCM, with 1.2 times the van der Waals radii (1.32 Å for H, and at least 2.4 Å for metals) and no surface tensions. The values in a vacuum are on the same structures. There most ions with two or more negative charges don't bind their last electrons, which only the basis holds in. CCSD(T) is a composite estimate of its basis limit in a vacuum, with ωB97M-V's solvation energy added: Hartree–Fock in quadruple zeta, MP2's correlation extrapolated from triple and quadruple zeta (both by PySCF), and Psi4's DLPNO-CCSD(T) less its local MP2 in triple zeta, with its normal cut-offs, but for a tight one on pairs and looser ones on triples. The bases are jun-cc-pV(n+d)Z for H, B to F and Al to Cl, cc-pwCVnZ for the d block, and aug-cc-pwCVnZ less its highest diffuse shell for the heavier p block, with core potentials from Cu on. The d block's outer cores and the heavier p block's d shells are correlated, and other cores are frozen. On 14 small reactions of ours, the local approximation was 0.014 eV (0.6% of their mean size) from canonical CCSD(T) on average, and at most 0.04 eV (3%), and bound every complex a little too weakly.", "charges_and_bond_orders": "Charges, Wiberg's bond orders (both in intrinsic atomic orbitals) and frontier levels are ωB97M-V's in SMD. Atoms are numbered by their lines in that point's own structure, and angles are in degrees.", "free_energies": "A free energy adds to each method's energy the zero-point and thermal terms of a rigid rotor and harmonic oscillator, with Grimme's free-rotor entropy for soft modes, at 1 mol/L. Each state is the lowest arrangement that was found for it, with no symmetry number or entropy of conformers, so values are for one bond. Changes of conformer and of hydrogen bonds, the moves of protons away from an intermediate's centre or within the reactants' and products' complexes, and a metal's uptake of water are all taken to be fast.", "barriers_and_rates": "The barrier is the largest rise in free energy along the path, from the separate reactants, their complex, or any intermediate that is reached before that rise's top. B3LYP-D4, with estimated thermal terms, judges which minima off the path are so reached. But where such a minimum seemed deep enough to raise the barrier, and its way in lay within about 30 kJ/mol of that top, ωB97M-V at 25 °C settles it for all methods. Every method's barrier is along the path that is lowest by ωB97M-V, which needn't be its own lowest. Rates are Eyring's, with no tunnelling or recrossing. The continuum is that of pure water at 25 °C at every temperature, which is a rough stand-in for a hot or concentrated bath, and its own entropy is counted in the energy. Bringing molecules together costs a gas's entropy here, so a barrier from the separate reactants probably grows too fast with temperature, by roughly 15 kJ/mol in 100 K, and these rates give no reliable activation energy."}, "known_errors": "These calculations missed their check against measurements, in every method. On 31 measured rates of molecules in water, ωB97M-V's barriers are 13 kJ/mol (17%) off on average, which is over a hundredfold in rate. It orders 49 of 53 clearly different pairs of molecules' rates rightly, but its differences are about as far off as the measured ones are large. Against 19 etch rates of Si, Ge and their compounds, each taken as one site's barrier, it's 27 kJ/mol (30%) off, and orders only 16 of 21 clear pairs rightly, so it doesn't predict selectivities. Its 22 activation energies are 30 kJ/mol (51%) too low on average. No molecule tested an oxidation, fluoride's attack on Si, or any bond of Si or Ge but Si–O, and nothing tested HfO₂, ZrO₂, a low-k film or any III–V compound but AlN. For Si–N bonds, ωB97M-V's barriers are 38 kJ/mol (40%) too low on average against six etch rates of silicon nitride, and they wrongly make it faster than silica in dilute HF. Water's own path also runs in such a bath, so a barrier above water's doesn't mean that this etchant slows the step. In our own tests, three new searches in place of the one, with an earlier and less thorough way of following them up, moved 102 barriers by 4 kJ/mol (6%) on average, 13 of them by over 10, and by at most 26. Converging and vibrating the structures again in a triple-zeta basis on every atom moved 21 smaller cases' barriers by 1.2 kJ/mol (1.4%) on average, and by at most 4. The forces leave out the grid's response. Adding it, on a finer grid, moved 34 structures' free energies by 0.3 kJ/mol on average (0.4% of a typical barrier), and by at most 3.", "separate_reactants": {"about": "The zero of every level is the cluster alone at 1 mol/L, and the etchant together with its waters at 1 mol/L, each in the continuum.", "cluster": {"centre": "Si2", "centre's_charge": 1.8, "centre's_neighbours": [{"atoms": "Si2–N6", "group": "NH(Si), which leaves", "length_ang": 1.714, "bond_order": 0.77, "charge": -1.21, "hydrogen_bonds_accepted": 0}, {"atoms": "Si2–O1", "group": "OH", "length_ang": 1.656, "bond_order": 0.73, "charge": -0.91, "hydrogen_bonds_accepted": 0, "angle_from_the_leaving_atom": 102}, {"atoms": "Si2–O3", "group": "OH", "length_ang": 1.655, "bond_order": 0.76, "charge": -0.91, "hydrogen_bonds_accepted": 0, "angle_from_the_leaving_atom": 111}, {"atoms": "Si2–C4", "group": "CH₂(Si)", "length_ang": 1.851, "bond_order": 0.77, "charge": -1.14, "angle_from_the_leaving_atom": 115}], "highest_filled_eV": -9.756, "lowest_empty_eV": 0.785}, "etchant_with_its_waters": {"molecules": "H₃O⁺ + 3 H₂O", "highest_filled_eV": -12.24, "imaginary_modes_counted_as_real_per_cm": ["30i"]}}, "mechanism": "associative: the centre takes a new group, and the bond breaks afterwards", "lowest_path_found": [{"point": "the reactants' complex", "molecules": "Si₃CH₁₂NO₂⁺ + 4 H₂O", "free_energy_at_25_C_kJ_per_mol": {"ωB97M-V": 21.9, "PBE0-D3(BJ)": 16.4, "r²SCAN-D4": 18.4, "LC-ωPBE-D3(BJ)": 24.3, "ωB97M-V in C-PCM": 14.7}, "energy_without_thermal_terms_by_ωB97M-V_kJ_per_mol": -56.4, "centre": "Si2", "centre's_charge": 1.79, "centre's_neighbours": [{"atoms": "Si2–N6", "group": "NH₂(Si), which leaves", "length_ang": 1.855, "bond_order": 0.54, "charge": -0.96, "hydrogen_bonds_accepted": 0}, {"atoms": "Si2–O1", "group": "OH", "length_ang": 1.622, "bond_order": 0.83, "charge": -0.91, "hydrogen_bonds_accepted": 0, "angle_from_the_leaving_atom": 106}, {"atoms": "Si2–O3", "group": "OH", "length_ang": 1.622, "bond_order": 0.81, "charge": -0.92, "hydrogen_bonds_accepted": 0, "angle_from_the_leaving_atom": 104}, {"atoms": "Si2–C4", "group": "CH₂(Si)", "length_ang": 1.83, "bond_order": 0.84, "charge": -1.12, "angle_from_the_leaving_atom": 108}]}, {"point": "saddle 1", "what": "Between the two ends of its descents, Si2–O11 forms.", "unstable_mode_per_cm": "91i", "that_mode_mostly_changes": ["Si2–O11"], "free_energy_at_25_C_kJ_per_mol": {"ωB97M-V": 39.4, "PBE0-D3(BJ)": 42.9, "r²SCAN-D4": 41.4, "LC-ωPBE-D3(BJ)": 43.1, "ωB97M-V in C-PCM": 34.9}, "energy_without_thermal_terms_by_ωB97M-V_kJ_per_mol": -42.8, "centre": "Si2", "centre's_charge": 1.77, "centre's_neighbours": [{"atoms": "Si2–N6", "group": "NH₂(Si), which leaves", "length_ang": 1.892, "bond_order": 0.51, "charge": -0.93, "hydrogen_bonds_accepted": 0}, {"atoms": "Si2–O1", "group": "OH", "length_ang": 1.639, "bond_order": 0.76, "charge": -0.88, "hydrogen_bonds_accepted": 1, "angle_from_the_leaving_atom": 93}, {"atoms": "Si2–O3", "group": "OH", "length_ang": 1.641, "bond_order": 0.78, "charge": -0.89, "hydrogen_bonds_accepted": 0, "angle_from_the_leaving_atom": 94}, {"atoms": "Si2–C4", "group": "CH₂(Si)", "length_ang": 1.848, "bond_order": 0.8, "charge": -1.12, "angle_from_the_leaving_atom": 101}, {"atoms": "Si2–O11", "group": "OH₂", "length_ang": 2.358, "bond_order": 0.19, "charge": -0.74, "hydrogen_bonds_accepted": 0, "angle_from_the_leaving_atom": 173}]}, {"point": "intermediate 1", "what": "an adduct", "molecules": "Si₃CH₁₄NO₃⁺ + 3 H₂O", "free_energy_at_25_C_kJ_per_mol": {"ωB97M-V": 26.9, "PBE0-D3(BJ)": 31.9, "r²SCAN-D4": 27.8, "LC-ωPBE-D3(BJ)": 31.1, "ωB97M-V in C-PCM": 24.4}, "energy_without_thermal_terms_by_ωB97M-V_kJ_per_mol": -58.4, "centre": "Si2", "centre's_charge": 1.75, "centre's_neighbours": [{"atoms": "Si2–N6", "group": "NH₂(Si), which leaves", "length_ang": 1.979, "bond_order": 0.43, "charge": -0.93, "hydrogen_bonds_accepted": 0}, {"atoms": "Si2–O1", "group": "OH", "length_ang": 1.65, "bond_order": 0.77, "charge": -0.91, "hydrogen_bonds_accepted": 0, "angle_from_the_leaving_atom": 88}, {"atoms": "Si2–O3", "group": "OH", "length_ang": 1.667, "bond_order": 0.71, "charge": -0.9, "hydrogen_bonds_accepted": 0, "angle_from_the_leaving_atom": 86}, {"atoms": "Si2–C4", "group": "CH₂(Si)", "length_ang": 1.863, "bond_order": 0.77, "charge": -1.11, "angle_from_the_leaving_atom": 94}, {"atoms": "Si2–O9", "group": "OH₂", "length_ang": 1.94, "bond_order": 0.4, "charge": -0.71, "hydrogen_bonds_accepted": 0, "angle_from_the_leaving_atom": 174}]}, {"point": "saddle 2", "what": "Between the two ends of its descents, Si2–N6 breaks and H31 moves from O11 to O9.", "unstable_mode_per_cm": "492i", "that_mode_mostly_changes": ["O11–H31", "O9–H31"], "free_energy_at_25_C_kJ_per_mol": {"ωB97M-V": 44.9, "PBE0-D3(BJ)": 42.0, "r²SCAN-D4": 37.3, "LC-ωPBE-D3(BJ)": 45.5, "ωB97M-V in C-PCM": 44.0}, "energy_without_thermal_terms_by_ωB97M-V_kJ_per_mol": -30.6, "centre": "Si2", "centre's_charge": 1.76, "centre's_neighbours": [{"atoms": "Si2–N6", "group": "NH₂(Si), which leaves", "length_ang": 2.149, "bond_order": 0.34, "charge": -0.95, "hydrogen_bonds_accepted": 0}, {"atoms": "Si2–O1", "group": "OH", "length_ang": 1.675, "bond_order": 0.71, "charge": -0.86, "hydrogen_bonds_accepted": 1, "angle_from_the_leaving_atom": 89}, {"atoms": "Si2–O3", "group": "OH", "length_ang": 1.654, "bond_order": 0.75, "charge": -0.92, "hydrogen_bonds_accepted": 0, "angle_from_the_leaving_atom": 82}, {"atoms": "Si2–C4", "group": "CH₂(Si)", "length_ang": 1.865, "bond_order": 0.78, "charge": -1.1, "angle_from_the_leaving_atom": 90}, {"atoms": "Si2–O11", "group": "OH", "length_ang": 1.803, "bond_order": 0.51, "charge": -0.78, "hydrogen_bonds_accepted": 1, "angle_from_the_leaving_atom": 174}], "other_changing_bonds": [{"atoms": "O9–H31", "length_ang": 1.187, "bond_order": 0.44}, {"atoms": "O11–H31", "length_ang": 1.229, "bond_order": 0.4}]}, {"point": "the products' complex", "molecules": "Si₂CH₈O₃ + SiH₆N⁺ + 3 H₂O", "free_energy_at_25_C_kJ_per_mol": {"ωB97M-V": -27.5, "PBE0-D3(BJ)": -29.1, "r²SCAN-D4": -31.3, "LC-ωPBE-D3(BJ)": -23.4, "ωB97M-V in C-PCM": -36.0}, "energy_without_thermal_terms_by_ωB97M-V_kJ_per_mol": -104.9, "centre": "Si2", "centre's_charge": 1.83, "centre's_neighbours": [{"atoms": "Si2–N6", "group": "NH₃(Si), which leaves", "length_ang": 3.728, "bond_order": 0, "charge": -0.79, "hydrogen_bonds_accepted": 0}, {"atoms": "Si2–O1", "group": "OH", "length_ang": 1.638, "bond_order": 0.78, "charge": -0.93, "hydrogen_bonds_accepted": 0}, {"atoms": "Si2–O3", "group": "OH", "length_ang": 1.654, "bond_order": 0.73, "charge": -0.9, "hydrogen_bonds_accepted": 0}, {"atoms": "Si2–C4", "group": "CH₂(Si)", "length_ang": 1.847, "bond_order": 0.78, "charge": -1.14}, {"atoms": "Si2–O9", "group": "OH", "length_ang": 1.645, "bond_order": 0.74, "charge": -0.91, "hydrogen_bonds_accepted": 1}]}], "barrier": {"at_25_C_kJ_per_mol": {"ωB97M-V": 44.9, "PBE0-D3(BJ)": 42.9, "r²SCAN-D4": 41.4, "LC-ωPBE-D3(BJ)": 45.5, "ωB97M-V in C-PCM": 44.0}, "range_over_the_methods_kJ_per_mol": 4.1, "that_range_as_percent_of_ωB97M-V's_barrier": 9, "by_ωB97M-V_it_runs": "from the separate reactants to saddle 2", "its_parts_by_ωB97M-V_kJ_per_mol": {"energy_in_a_vacuum": -92.3, "the_continuum": 61.7, "zero_point_energy": 13.3, "thermal_enthalpy": -6.7, "minus_T_times_entropy": 68.9}, "the_same_rise_by_the_structures'_B3LYP-D4_kJ_per_mol": 55.7}, "rates": [{"celsius": 25, "barrier_by_ωB97M-V_kJ_per_mol": 44.9, "log10_of_the_rate_per_second_with_1_mol_per_L_of_etchant": {"ωB97M-V": 4.9, "PBE0-D3(BJ)": 5.3, "r²SCAN-D4": 5.5, "LC-ωPBE-D3(BJ)": 4.8, "ωB97M-V in C-PCM": 5.1}, "log10_of_the_dilute_rate_constant_from_the_separate_reactants_by_ωB97M-V_L_per_mol_s": 4.9}, {"celsius": 80, "barrier_by_ωB97M-V_kJ_per_mol": 57.1, "log10_of_the_rate_per_second_with_1_mol_per_L_of_etchant": {"ωB97M-V": 4.4, "PBE0-D3(BJ)": 4.8, "r²SCAN-D4": 5.0, "LC-ωPBE-D3(BJ)": 4.3, "ωB97M-V in C-PCM": 4.5}}, {"celsius": 160, "barrier_by_ωB97M-V_kJ_per_mol": 74.8, "log10_of_the_rate_per_second_with_1_mol_per_L_of_etchant": {"ωB97M-V": 3.9, "PBE0-D3(BJ)": 4.3, "r²SCAN-D4": 4.5, "LC-ωPBE-D3(BJ)": 3.9, "ωB97M-V in C-PCM": 4.0}}], "another_path": {"mechanism": "associative: the centre takes a new group, and the bond breaks afterwards", "points": ["the reactants' complex", "saddle 1", "intermediate 1", {"point": "saddle 3", "what": "Between the two ends of its descents, H31 moves from O11 to O9.", "unstable_mode_per_cm": "450i", "that_mode_mostly_changes": ["O11–H31", "O9–H31"], "free_energy_at_25_C_kJ_per_mol": {"ωB97M-V": 39.9, "PBE0-D3(BJ)": 37.8, "r²SCAN-D4": 32.0, "LC-ωPBE-D3(BJ)": 40.1, "ωB97M-V in C-PCM": 38.6}, "energy_without_thermal_terms_by_ωB97M-V_kJ_per_mol": -40.4, "note": "By ωB97M-V, with the thermal terms, it lies under a neighbouring minimum, and so is no barrier from that side.", "centre": "Si2", "centre's_charge": 1.75, "centre's_neighbours": [{"atoms": "Si2–N6", "group": "NH₂(Si), which leaves", "length_ang": 2.089, "bond_order": 0.37, "charge": -0.94, "hydrogen_bonds_accepted": 0}, {"atoms": "Si2–O1", "group": "OH", "length_ang": 1.681, "bond_order": 0.7, "charge": -0.87, "hydrogen_bonds_accepted": 1, "angle_from_the_leaving_atom": 89}, {"atoms": "Si2–O3", "group": "OH", "length_ang": 1.658, "bond_order": 0.73, "charge": -0.9, "hydrogen_bonds_accepted": 0, "angle_from_the_leaving_atom": 83}, {"atoms": "Si2–C4", "group": "CH₂(Si)", "length_ang": 1.866, "bond_order": 0.78, "charge": -1.11, "angle_from_the_leaving_atom": 90}, {"atoms": "Si2–O11", "group": "OH", "length_ang": 1.807, "bond_order": 0.51, "charge": -0.79, "hydrogen_bonds_accepted": 1, "angle_from_the_leaving_atom": 174}], "other_changing_bonds": [{"atoms": "O9–H31", "length_ang": 1.171, "bond_order": 0.45}, {"atoms": "O11–H31", "length_ang": 1.249, "bond_order": 0.38}]}, {"point": "intermediate 2", "what": "an adduct", "molecules": "Si₃CH₁₃NO₃ + H₃O⁺ + 2 H₂O", "free_energy_at_25_C_kJ_per_mol": {"ωB97M-V": 44.4, "PBE0-D3(BJ)": 43.2, "r²SCAN-D4": 37.6, "LC-ωPBE-D3(BJ)": 46.1, "ωB97M-V in C-PCM": 44.8}, "energy_without_thermal_terms_by_ωB97M-V_kJ_per_mol": -40.9, "centre": "Si2", "centre's_charge": 1.75, "centre's_neighbours": [{"atoms": "Si2–N6", "group": "NH₂(Si), which leaves", "length_ang": 2.148, "bond_order": 0.33, "charge": -0.94, "hydrogen_bonds_accepted": 0}, {"atoms": "Si2–O1", "group": "OH", "length_ang": 1.684, "bond_order": 0.7, "charge": -0.87, "hydrogen_bonds_accepted": 1, "angle_from_the_leaving_atom": 88}, {"atoms": "Si2–O3", "group": "OH", "length_ang": 1.662, "bond_order": 0.73, "charge": -0.9, "hydrogen_bonds_accepted": 0, "angle_from_the_leaving_atom": 81}, {"atoms": "Si2–C4", "group": "CH₂(Si)", "length_ang": 1.867, "bond_order": 0.78, "charge": -1.11, "angle_from_the_leaving_atom": 89}, {"atoms": "Si2–O11", "group": "OH", "length_ang": 1.768, "bond_order": 0.55, "charge": -0.84, "hydrogen_bonds_accepted": 1, "angle_from_the_leaving_atom": 173}]}, {"point": "saddle 4", "what": "Between the two ends of its descents, Si2–N6 breaks.", "unstable_mode_per_cm": "119i", "that_mode_mostly_changes": ["Si2–N6"], "free_energy_at_25_C_kJ_per_mol": {"ωB97M-V": 44.9, "PBE0-D3(BJ)": 45.3, "r²SCAN-D4": 39.9, "LC-ωPBE-D3(BJ)": 49.4, "ωB97M-V in C-PCM": 45.3}, "energy_without_thermal_terms_by_ωB97M-V_kJ_per_mol": -38.5, "centre": "Si2", "centre's_charge": 1.77, "centre's_neighbours": [{"atoms": "Si2–N6", "group": "NH₂(Si), which leaves", "length_ang": 2.378, "bond_order": 0.22, "charge": -0.97, "hydrogen_bonds_accepted": 0}, {"atoms": "Si2–O1", "group": "OH", "length_ang": 1.673, "bond_order": 0.71, "charge": -0.86, "hydrogen_bonds_accepted": 1, "angle_from_the_leaving_atom": 85}, {"atoms": "Si2–O3", "group": "OH", "length_ang": 1.651, "bond_order": 0.74, "charge": -0.9, "hydrogen_bonds_accepted": 0, "angle_from_the_leaving_atom": 78}, {"atoms": "Si2–C4", "group": "CH₂(Si)", "length_ang": 1.859, "bond_order": 0.79, "charge": -1.11, "angle_from_the_leaving_atom": 85}, {"atoms": "Si2–O11", "group": "OH", "length_ang": 1.734, "bond_order": 0.6, "charge": -0.85, "hydrogen_bonds_accepted": 1, "angle_from_the_leaving_atom": 174}]}, "the products' complex"], "barrier_at_25_C_kJ_per_mol": {"ωB97M-V": 44.9, "PBE0-D3(BJ)": 45.3, "r²SCAN-D4": 41.4, "LC-ωPBE-D3(BJ)": 49.4, "ωB97M-V in C-PCM": 45.3}}, "net_reaction": {"about": "That bond's reaction with the neutral reagent, between separate molecules in the continuum with no explicit water, each at 1 mol/L but for water, which is pure. Against eight measured equilibria, ωB97M-V's net reactions are 28 kJ/mol (109%) too favourable for the four in which HF replaces a borate's OH, and 6 (47%) off on average for the rest.", "smiles": "O + O[Si](O)(C[SiH3])N[SiH3] >> N[SiH3] + O[Si](O)(O)C[SiH3]", "free_energy_at_25_C_kJ_per_mol": {"ωB97M-V": -37.4, "PBE0-D3(BJ)": -34.0, "r²SCAN-D4": -40.1, "LC-ωPBE-D3(BJ)": -32.0, "CCSD(T)": -36.2, "ωB97M-V in C-PCM": -41.6}, "energy_without_thermal_terms_by_ωB97M-V_kJ_per_mol": -22.0}, "starts_in_the_search": 10632, "series": ["Si(OH)₂R–NHSiH₃, in which what changes is the group R on the centre", "Si(CH₂SiH₃)(OH)₂–NHSiH₃ with each etchant"], "structures_ang": {"the separate cluster": ["O 1.724 0.617 -0.516", "Si 0.727 -0.699 -0.399", "O 1.477 -2.098 -0.866", "C -0.741 -0.536 -1.515", "Si -1.819 0.973 -1.259", "N 0.370 -0.731 1.277", "Si 0.544 0.531 2.450", "H 1.904 0.996 -1.389", "H 2.237 -2.396 -0.343", "H -1.373 -1.432 -1.381", "H -0.397 -0.545 -2.565", "H -2.964 0.970 -2.208", "H -1.047 2.224 -1.479", "H -2.369 1.009 0.122", "H -0.027 -1.601 1.632", "H 0.018 1.818 1.931", "H -0.223 0.139 3.658", "H 1.958 0.762 2.850"], "the reactants' complex": ["O 1.910 -0.255 0.531", "Si 0.561 0.528 0.974", "O -0.071 1.513 -0.149", "C 0.764 1.367 2.587", "Si 2.010 2.774 2.668", "N -0.735 -0.784 1.181", "Si -2.491 -0.260 1.160", "O -2.070 -1.178 -2.806", "O 1.743 -1.227 -1.962", "O -0.093 0.663 -2.674", "O -0.468 -2.532 -1.003", "H 1.968 -0.646 -0.383", "H -0.106 1.245 -1.112", "H -0.217 1.766 2.900", "H 1.057 0.609 3.336", "H 1.638 3.856 1.721", "H 2.044 3.337 4.041", "H 3.370 2.289 2.321", "H -0.541 -1.310 2.047", "H -2.587 0.918 2.041", "H -2.807 0.050 -0.243", "H -3.263 -1.407 1.674", "H -2.119 -1.650 -3.651", "H -1.599 -1.791 -2.195", "H -0.610 -1.500 0.412", "H 1.229 -0.517 -2.418", "H 2.488 -1.456 -2.537", "H -0.096 1.312 -3.394", "H -0.873 0.064 -2.826", "H 0.405 -2.288 -1.390", "H -0.443 -3.489 -0.850"], "saddle 1": ["O -0.445 -0.747 0.168", "Si 1.014 -0.800 -0.576", "O 1.789 -2.244 -0.660", "C 1.989 0.754 -0.797", "Si 1.175 2.336 -0.194", "N 0.240 -0.980 -2.294", "Si -1.181 -2.128 -2.462", "O -2.582 1.072 -0.093", "O -2.076 1.834 2.509", "O -0.539 -0.358 2.816", "O 1.857 -0.835 1.626", "H -0.524 -0.692 1.158", "H 2.293 -2.502 0.127", "H 2.211 0.880 -1.871", "H 2.960 0.655 -0.284", "H 2.083 3.490 -0.416", "H -0.087 2.585 -0.935", "H 0.863 2.255 1.254", "H -0.057 -0.049 -2.621", "H -2.376 -1.376 -2.048", "H -0.905 -3.295 -1.609", "H -1.231 -2.494 -3.891", "H -3.408 0.571 -0.172", "H 0.982 -1.252 -2.954", "H -1.872 0.398 -0.141", "H -2.311 1.650 1.566", "H -1.561 2.655 2.486", "H -0.995 -0.994 3.389", "H -1.089 0.472 2.817", "H 2.621 -0.270 1.820", "H 1.162 -0.591 2.280"], "intermediate 1": ["O 0.027 0.936 -1.220", "Si -0.001 0.513 0.374", "O 1.391 0.603 1.286", "C -1.598 -0.023 1.170", "Si -1.447 -0.488 2.980", "N -0.249 2.428 0.807", "Si 1.206 3.494 0.633", "O 0.325 -1.010 -3.172", "O 0.447 -1.336 -0.008", "O -1.298 -2.628 -1.588", "O 2.523 -1.537 -1.606", "H 0.144 0.249 -1.915", "H 1.904 -0.208 1.411", "H -2.350 0.780 1.091", "H -2.008 -0.897 0.639", "H -0.483 -1.602 3.169", "H -0.975 0.674 3.779", "H -2.761 -0.917 3.528", "H -0.597 2.509 1.770", "H 1.914 3.481 1.925", "H 2.039 2.992 -0.473", "H 0.706 4.854 0.327", "H -1.019 2.775 0.222", "H -0.328 -1.665 -2.842", "H 0.091 -0.828 -4.094", "H -0.242 -1.856 -0.506", "H 1.302 -1.471 -0.525", "H -1.276 -3.598 -1.594", "H -2.233 -2.392 -1.474", "H 1.930 -1.416 -2.382", "H 2.914 -2.418 -1.711"], "saddle 2": ["O 0.897 1.122 -1.102", "Si -0.170 0.336 -0.078", "O 0.072 -1.275 0.207", "C -1.733 1.189 0.477", "Si -2.916 0.076 1.413", "N -1.194 -0.437 -1.802", "Si -2.122 0.565 -2.963", "O 3.567 0.293 -0.876", "O 3.010 -0.072 1.677", "O 1.830 -2.443 2.081", "O 0.789 0.823 1.369", "H 0.702 1.190 -2.047", "H 0.637 -1.573 0.950", "H -2.290 1.633 -0.363", "H -1.473 2.022 1.152", "H -3.364 -1.051 0.551", "H -4.120 0.832 1.844", "H -2.266 -0.493 2.621", "H -1.799 -1.169 -1.412", "H -3.406 0.908 -2.321", "H -1.311 1.773 -3.229", "H -2.344 -0.197 -4.212", "H -0.461 -0.965 -2.293", "H 2.670 0.661 -1.051", "H 4.184 1.016 -1.069", "H 2.796 -1.029 1.841", "H 3.384 -0.005 0.746", "H 1.560 -2.607 2.999", "H 2.161 -3.295 1.755", "H 0.777 1.769 1.584", "H 1.930 0.405 1.554"], "the products' complex": ["O 0.292 -0.869 -1.491", "Si -0.181 -1.399 -0.015", "O -1.657 -0.791 0.420", "C -0.168 -3.245 -0.061", "Si -1.203 -4.077 -1.385", "N -0.195 1.790 1.919", "Si -1.882 2.255 1.386", "O 0.305 1.825 -2.036", "O 0.751 -0.770 1.186", "O 3.115 0.348 0.712", "O 1.772 2.674 0.114", "H 0.289 0.099 -1.687", "H -2.431 -0.995 -0.125", "H 0.876 -3.585 -0.183", "H -0.509 -3.611 0.924", "H -1.250 -5.548 -1.173", "H -0.640 -3.822 -2.736", "H -2.599 -3.565 -1.364", "H -0.019 2.006 2.909", "H -2.013 3.669 1.789", "H -1.918 2.099 -0.076", "H -2.824 1.388 2.112", "H 0.630 2.020 -2.930", "H -0.593 2.196 -2.008", "H 0.031 0.775 1.783", "H 3.595 0.021 -0.064", "H 1.677 -0.455 0.983", "H 0.540 2.288 1.358", "H 2.765 1.233 0.449", "H 1.291 2.486 -0.728", "H 2.154 3.559 0.020"], "saddle 3": ["O 0.535 1.540 -1.162", "Si -0.424 0.681 -0.081", "O -0.114 -0.930 0.158", "C -1.950 1.491 0.625", "Si -2.912 0.387 1.795", "N -1.536 -0.049 -1.691", "Si -0.757 -1.382 -2.618", "O 3.189 0.700 -1.251", "O 2.902 0.276 1.332", "O 1.826 -2.118 1.839", "O 0.651 1.155 1.292", "H 0.208 1.710 -2.056", "H 0.519 -1.236 0.839", "H -2.638 1.821 -0.170", "H -1.656 2.389 1.194", "H -3.418 -0.815 1.080", "H -4.082 1.106 2.364", "H -2.059 -0.071 2.922", "H -1.816 0.726 -2.305", "H -1.328 -1.366 -3.987", "H 0.694 -1.129 -2.691", "H -1.079 -2.659 -1.958", "H -2.422 -0.394 -1.302", "H 3.244 -0.092 -1.808", "H 2.257 1.011 -1.337", "H 2.717 -0.683 1.523", "H 3.162 0.340 0.361", "H 1.660 -2.301 2.778", "H 2.147 -2.955 1.467", "H 0.651 2.101 1.507", "H 1.828 0.743 1.343"], "intermediate 2": ["O 0.528 1.544 -1.136", "Si -0.422 0.709 -0.025", "O -0.146 -0.915 0.201", "C -1.980 1.516 0.613", "Si -2.973 0.427 1.769", "N -1.546 -0.056 -1.688", "Si -0.743 -1.383 -2.588", "O 3.162 0.679 -1.222", "O 2.925 0.234 1.308", "O 1.911 -2.136 1.789", "O 0.625 1.169 1.324", "H 0.189 1.698 -2.028", "H 0.502 -1.217 0.866", "H -2.644 1.835 -0.207", "H -1.704 2.422 1.179", "H -3.463 -0.784 1.058", "H -4.158 1.152 2.301", "H -2.151 -0.018 2.924", "H -1.825 0.715 -2.306", "H -1.279 -1.389 -3.972", "H 0.710 -1.128 -2.636", "H -1.066 -2.662 -1.929", "H -2.429 -0.403 -1.297", "H 3.210 -0.112 -1.783", "H 2.234 1.006 -1.314", "H 2.720 -0.733 1.491", "H 3.155 0.320 0.316", "H 1.819 -2.357 2.730", "H 2.246 -2.942 1.364", "H 0.632 2.115 1.530", "H 1.961 0.693 1.369"], "saddle 4": ["O 0.489 1.676 -0.854", "Si -0.379 0.717 0.208", "O -0.126 -0.913 0.139", "C -1.988 1.377 0.865", "Si -3.049 0.100 1.735", "N -1.646 0.121 -1.714", "Si -0.829 -1.064 -2.745", "O 3.168 0.980 -1.068", "O 3.017 0.127 1.344", "O 2.050 -2.300 1.353", "O 0.658 1.006 1.567", "H 0.097 1.899 -1.710", "H 0.580 -1.319 0.681", "H -2.592 1.840 0.069", "H -1.759 2.167 1.601", "H -3.492 -0.951 0.780", "H -4.263 0.730 2.318", "H -2.297 -0.559 2.833", "H -1.927 0.971 -2.215", "H -1.371 -0.996 -4.128", "H 0.616 -0.755 -2.801", "H -1.071 -2.416 -2.202", "H -2.513 -0.267 -1.331", "H 3.272 0.290 -1.742", "H 2.221 1.258 -1.120", "H 2.822 -0.862 1.344", "H 3.210 0.401 0.370", "H 2.394 -2.984 0.755", "H 1.989 -2.724 2.224", "H 0.639 1.907 1.923", "H 2.078 0.545 1.521"]}, "run_times": ["search by a learned potential (OrbMol-v2) plus a model of solvation (31 atoms): 1,008 s on 32 vCPUs (AMD EPYC).", "convergence of saddles, with the descents to their ends, by B3LYP-D4 in C-PCM water, in PySCF, 4 runs (31 atoms): 672 to 969 s each on 8 vCPUs (AMD EPYC).", "relaxation of the lowest candidates by B3LYP-D4 in C-PCM water, in PySCF, 6 runs (18 to 31 atoms): 91 to 546 s each on 8 vCPUs (AMD EPYC).", "vibrations by B3LYP-D4 in C-PCM water, in PySCF, 8 runs (31 atoms): 536 to 773 s each on 32 vCPUs (AMD EPYC, Intel Xeon).", "search by a learned potential (OrbMol-v2) plus a model of solvation, 3 runs (13 to 18 atoms): 36 to 310 s each on 16 vCPUs (AMD EPYC).", "vibrations by B3LYP-D4 in C-PCM water, in PySCF (18 atoms): 230 s on 16 vCPUs (Intel Xeon).", "relaxation of the lowest candidates by B3LYP-D4 in C-PCM water, in PySCF, 4 runs (3 to 14 atoms): 17 to 429 s each on 4 vCPUs (AMD EPYC).", "vibrations by B3LYP-D4 in C-PCM water, in PySCF, 4 runs (3 to 14 atoms): 7 to 440 s each on 4 vCPUs (AMD EPYC, Intel Xeon).", "search by a learned potential (OrbMol-v2) plus a model of solvation, 2 runs (3 to 7 atoms): 10 to 22 s each on 4 vCPUs (AMD EPYC).", "def2-TZVPD single points in PySCF, in four functionals in SMD water, and in ωB97M-V also in C-PCM and a vacuum, 13 runs (3 to 31 atoms): 18 to 1,449 s each on 4 vCPUs (AMD EPYC, Intel Xeon)."]}